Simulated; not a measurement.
{"formula": "DyCdGa", "space_group": "P-62m", "property": "relaxed structure and formation energy", "method": {"name": "r²SCAN", "program": "our DFT code", "known_error": "On compounds of trivalent lanthanides with 4f in the core in our tests, it missed measured volumes by 1.5% and five formation enthalpies by 0.1 eV per atom on average. Its competing phases and elements may have used one too. Put on one zero, their energies agreed within 0.13 meV per atom in nine of ten, but about one magnetic run in fifty ended in another state."}, "notes": ["A learned potential took the relaxation's first steps, and DFT finished it. No distortion of lower symmetry was looked for, except any that an order of spins or orbitals brings, so the crystal may be unstable against one.", "The hull is built from a list of measured and predicted phases of these elements, in the same method. Most of those were relaxed by a learned potential and then loosely by DFT, which in a few left the potential's cell as it was.", "The states at the Fermi level are averaged over about 0.1 eV.", "A label such as Ga1 counts that element's sites, in the structure's order.", "Dy is calculated as trivalent, with its 4f electrons held in the core, so their moment and levels are left out. Its PAW file is pslibrary's, regenerated with an added f projector that was set by agreement with VASP.", "Holding 4f in the core leaves false steps in formation energy from one lanthanide to the next. The energy above the hull mostly cancels these steps. A frozen 4f shell overstates the lanthanides' contraction. In our r²SCAN tests against measured cells, insulators' volumes were typically 2% too large with Pr or Nd and 1 to 2% too small with Dy to Tm, against 0.5% too large with Y, La or Lu."], "values": {"formation_energy_eV_per_atom": -0.611, "energy_above_hull_meV_per_atom": 0, "band_gap_eV": 0.0, "states_at_fermi_level_per_eV_per_atom": 0.12, "unenhanced_sommerfeld_coefficient_mJ_per_K2_per_mol_of_atoms": 0.28, "density_g_per_cm3": 8.75, "volume_Å3_per_atom": 21.79, "magnetic_order_without_4f_moments": "none", "dimensions_of_bonding": 3, "is_polar": false, "nearest_neighbours_Å": {"Cd–Ga": 2.75, "Dy–Ga": 3.05}, "neighbours": {"Dy": "5 Ga (1 at 3.05 and 4 at 3.07 Å), 6 Cd (2 at 3.21 and 4 at 3.44 Å) and 4 Dy at 3.72 Å", "Cd": "4 Ga (2 at 2.75 and 2 at 2.83 Å), 2 Cd at 3.10 Å and 6 Dy (2 at 3.21 and 4 at 3.44 Å)", "Ga1": "6 Cd at 2.83 Å and 3 Dy at 3.05 Å", "Ga2": "3 Cd at 2.75 Å and 6 Dy at 3.07 Å"}, "lowest_mixture_of_other_formulas": [{"formula": "Dy2CdGa2", "space_group": "P4/mbm", "share_of_atoms": 0.417, "formation_energy_eV_per_atom": -0.654, "structure_is_from": "OQMD"}, {"formula": "DyCd3", "space_group": "Cmcm", "share_of_atoms": 0.333, "formation_energy_eV_per_atom": -0.328, "structure_is_from": "the Materials Project"}, {"formula": "DyGa2", "space_group": "P6/mmm", "share_of_atoms": 0.25, "formation_energy_eV_per_atom": -0.769, "structure_is_from": "the Materials Project"}], "energy_above_that_mixture_meV_per_atom": -36}, "structure": {"cell": {"a": 7.196, "c": 4.373}, "sites": [["Dy", "3f", 0.4241, 0, 0], ["Cd", "3g", 0.7511, 0, 0.5], ["Ga", "1a", 0, 0, 0], ["Ga", "2d", "1/3", "2/3", 0.5]], "relaxed_in": "r²SCAN", "before_relaxation": {"source": "a calculated one from the Materials Project", "space_group": "P-62m", "cell": {"a": 7.198, "c": 4.379}, "sites": [["Dy", "3f", 0.4236, 0, 0], ["Cd", "3g", 0.7508, 0, 0.5], ["Ga", "1a", 0, 0, 0], ["Ga", "2d", "1/3", "2/3", 0.5]]}}, "notes_on_the_results": {"notes": ["The formation energy is relative to hcp Dy (taken without spin, though weak 5d moments would lower it by about 20 meV per atom), hcp Cd and α-Ga.", "Another structure of this formula, one built by analogy with a form of DyZnGa, in space group P6_3/mmc, lies 76 meV per atom above the crystal.", "The relaxed crystal is itself among the listed phases, one from the Materials Project, and the Materials Project or the COD lists a sample in its space group.", "No lower state came from starting with parallel spins.", "It has no gap, as the valence and conduction bands overlap, by at least 0.66 eV."]}, "run_times": {"relaxation_and_ground_state": ["The learned potential PET-OMat, first guess at the structure, which DFT may not use (9 atoms): 8 s on 4 vCPUs (Intel Xeon).", "Our DFT code, r²SCAN single point, 5 runs (9 atoms): from 12 s (200 k-points, light settings) to 26 s (200 k-points, spin-polarised, light settings) on 4 vCPUs (AMD EPYC), summing to 1.7 min.", "Our DFT code, r²SCAN relaxation (9 atoms, 225 k-points, 5 steps): 22 s on 4 vCPUs (AMD EPYC).", "Our DFT code, r²SCAN single point with band energies, 2 runs (9 atoms, 324 k-points): 18 s (bands at 116 k-points) and 22 s (bands at 308 k-points) on 16 vCPUs (AMD EPYC).", "Our DFT code, r²SCAN single point with band energies, 2 runs (9 atoms, 324 k-points): 18 s (bands at 21 k-points) and 18 s (bands at 14 k-points) on 4 vCPUs (AMD EPYC).", "Together these used 22 vCPU-minutes."]}}